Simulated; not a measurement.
{"formula": "Rb2NpI2Cl4", "space_group": "C2/m", "property": "refractive index and optical absorption", "method": {"name": "r²SCAN+rVV10 by independent particles, moved to HSE06's gap, without excitons, local fields, phonons or spin–orbit coupling", "program": "dft", "known_error": "We have no test on magnets, and in our tests on 54 other crystals with direct gaps over 1.2 eV, it missed the refractive index measured below the gap by 3% on average."}, "notes": ["Spin–orbit coupling, which is left out, splits a partly filled f shell, and may change the gap and this spectrum markedly.", "The onsets share the error of HSE06's gap. We have no test on such magnets, and in our tests on four magnetic dioxides of actinides HSE06 missed the measured gap by 0.3 eV on average.", "The remaining notes are on the crystal's structure and ground state.", "A partly filled 5f shell has several states in r²SCAN, and a calculation can end in one that is up to 0.1 eV per atom above the lowest, with another gap and another ranking of the magnetic orders. An order of the 5f electrons can distort a crystal far more here than it really does: in our tests it strained a cubic one by 3.5%.", "The ground state's moments on neptunium are the spins alone, without the orbital moments that spin–orbit coupling brings. The real moments on neptunium, and their order, may be quite different, or they may vanish.", "r²SCAN puts the filled 5f levels of neptunium too high and the empty ones too low, so the real gap may be much wider than r²SCAN's, as it was by 1.5 to 2 eV in our tests of three dioxides.", "r²SCAN+rVV10 can choose the wrong magnetic order, or give one to a crystal that really has none."], "caution": "Some of these results are doubtful; see the notes after them.", "values": {"refractive_index_at_long_wavelengths": 1.8, "electronic_permittivity": 3.23, "refractive_index_at_589_nm": 1.85, "refractive_index_at_589_nm_by_polarisation": {"along b": 1.8, "along c": 1.81, "perpendicular to the bc plane": 1.92}, "birefringence_at_long_wavelengths": 0.094, "birefringence_at_589_nm": 0.122, "abbe_number": 20, "onset_of_direct_absorption_at_1_per_μm_eV": 3.1, "onset_above_band_gap_eV": 0.17, "onset_of_direct_absorption_at_10_per_μm_eV": 3.83, "direct_absorption_at_589_nm_per_μm": 0, "efficiency_of_an_ideal_solar_cell_0.5_μm_thick_by_direct_absorption_percent": 2.7}, "structure": {"cell": {"a": 13.456, "b": 7.463, "c": 7.678, "beta": 123.66}, "sites": [["Rb", "4i", 0.2452, 0, 0.6957], ["Np", "2a", 0, 0, 0], ["I", "4i", 0.265, 0, 0.1926], ["Cl", "8j", 0.0366, 0.2421, 0.2731]], "relaxed_in": "r²SCAN+rVV10", "starting_structure": "a calculated one from the Alexandria database"}, "ground_state": {"method": "r²SCAN+rVV10", "program": "dft", "energy_above_hull_meV_per_atom": 39, "magnetic_order": "antiferromagnetic", "kind_of_order_is_decided_in_this_method": false}, "notes_on_the_results": {"notes": ["Every transition is moved up by 1.51 eV, which makes the least direct gap 2.94 eV, as in HSE06. That is also its band gap, to within 0.02 eV.", "The transition across r²SCAN+rVV10's least direct gap is forbidden or nearly so: its Kane energy 2|p|²/m is under 0.01 eV. The first transition at that point whose mean Kane energy is 1 eV or more lies 2.89 eV higher.", "Some polarisation reaches 1 per μm at 3.08 eV, and at 3.63 eV all of them do, a spread of 0.55 eV. The first polarisation lies at 53° from c and the last at 12° from c, 65° apart. In between, the strongest absorption falls back to 0.84 per μm, at 3.46 eV.", "Up to 10 eV, the mean ε₂, smoothed by 0.1 eV, has 5 peaks, of which the lowest in energy and the most prominent are 0.99 at 3.9 eV, 1.7 at 4.8 eV, 2.2 at 6.5 eV and 5.3 at 9.0 eV.", "Sunlight (AM1.5G) offers 2.3 mA/cm² above the band gap of 2.93 eV, of which a film 500 nm thick on a mirror, with no reflection at its front, absorbs 1.1. With only the radiative loss of a perfect absorber with that gap, a film's efficiency would be 2.7%. That is as uncertain as the absorption near the edge.", "The shift exceeds the gap that it corrects, so the strength of the absorption near the edge is uncertain. Where that absorption is strong, the index is uncertain too, even at long wavelengths. In a magnet one shift for all transitions is crude, and those within an ion's own shell, which colour many such crystals, are missing. With Np, spin–orbit coupling could lower the edge by anything from almost nothing to about 1.2 eV, and no value from this spectrum is corrected for that. If p, d or f levels of Np and I form a band edge, spin–orbit coupling mixes them, which can brighten a weak or forbidden transition, though not one that parity forbids, and can shrink the spread between polarisations. r²SCAN+rVV10 misplaces the f levels of Np, so the transitions from or to them are unreliable.", "The remaining notes are on the crystal's structure and ground state.", "The crystal's relaxation began in space group I4/mmm with 9 atoms in the primitive cell, and didn't keep that symmetry.", "The magnetic order is undecided, since the lowest states are too close to rank with confidence.", "The gap depends on the order: in r²SCAN+rVV10 and on the same k-points, another state, with a net moment of 3.0 μB per formula unit, has a gap that is 0.11 eV narrower."]}, "run_times": {"this_property": ["HSE06 single point with band energies (18 atoms, 15 k-points, bands at 6 k-points, spin-polarised): 19 min on 16 vCPUs (Intel Xeon).", "HSE06 single point with band energies (18 atoms, 15 k-points, bands at 6 k-points, spin-polarised): 6.0 min on 32 vCPUs (Intel Xeon).", "PBEsol+U single point, 3 runs (18 atoms, 4 k-points, spin-polarised): 17 to 74 s each on 4 vCPUs (Intel Xeon), summing to 2.0 min.", "PBEsol+U search for the lowest filling of the orbitals (18 atoms, 4 k-points, spin-polarised, light settings): 4.8 min on 4 vCPUs (Intel Xeon).", "r²SCAN+rVV10 single point with independent-particle optics, 2 runs (18 atoms, 64 k-points, spin-polarised): 94 s (1 k-point for the optics, 55 empty bands) and 32 min (133 empty bands, k·p interpolation between the k-points) on 16 vCPUs (Intel Xeon).", "Together these used 18 vCPU-hours."]}}